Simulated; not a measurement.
{"formula": "TiPd8Sn2", "space_group": "C2/m", "property": "Mössbauer parameters", "of": {"nucleus": "119Sn"}, "method": {"name": "r²SCAN", "program": "dft", "known_error": "In our tests its isomer shifts missed 27 measured ones by 0.12 mm/s on average, and its splittings were typically a quarter off, and too large for tin(II)."}, "notes": ["The parameters are for atoms at rest. Velocities are for the γ ray of 23.87 keV. The splitting has the sign of eQVzz, for the excited level's tabulated quadrupole moment Q of −132 mb (Stone, IAEA, INDC(NDS)-0833, 2021).", "The isomer shift is against CaSnO₃ or SnO₂, from the density at the nucleus by a straight line that is fitted to the measured shifts of 27 sites. How well it ranks similar crystals hasn't been tested.", "Spin–orbit coupling is left out, which can move the gradients at and beside Sn. In our tests it moved some heavy elements' by next to nothing, and Bi's in Bi₂Se₃ by over half.", "Where the asymmetry is near 1, the signs and Vzz's axis say little."], "structure": {"cell": {"a": 14.23, "b": 4.098, "c": 6.433, "beta": 110.59}, "sites": [["Ti", "2a", 0, 0, 0], ["Pd", "4i", 0.0952, 0, 0.443], ["Pd", "4i", 0.1719, 0, 0.9196], ["Pd", "4i", 0.3532, 0, 0.7996], ["Pd", "4i", 0.4657, 0, 0.2585], ["Sn", "4i", 0.2924, 0, 0.3382]], "relaxed_in": "r²SCAN", "starting_structure": "a calculated one from the Alexandria database"}, "values": {"sites": {"Sn": {"isomer_shift_mm_per_s": 1.58, "quadrupole_splitting_mm_per_s": -0.88, "Vzz_1e21_V_per_m2": 9.59, "asymmetry": 0.81, "Vzz_axis": "at 82° to its shortest bond (to Pd)"}}}, "ground_state": {"method": "r²SCAN", "program": "dft", "energy_above_hull_meV_per_atom": 70, "magnetic_order": "none"}, "notes_on_the_results": {"notes": ["By Löwdin's projections, Sn's valence shell holds 1.36 s and 2.68 p electrons, of which the p orbital along the axis of Vzz holds 0.83 electrons, and the two across it 0.93 each on average. These counts move charge from anions to cations, so they compare only between sites with like neighbours, and to about 0.03 electron. In our tests an imbalance of under 0.2 electron followed the gradient poorly. In a few test crystals an s electron was worth about +3.6 mm/s of shift, and a p electron −0.4."]}, "run_times": {"this_property": ["r²SCAN single point with electric field gradients, 2 runs (11 atoms): 35 s (512 k-points) and 59 s (1,152 k-points) on 16 vCPUs (Intel Xeon).", "r²SCAN single point (11 atoms, 512 k-points): 27 s on 16 vCPUs (Intel Xeon).", "Together these used 32 vCPU-minutes."]}}